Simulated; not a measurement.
{"material": "Ir on AlGaAs₂(110)", "family": "semiconductors under one contact", "design": {"semiconductor": "AlGaAs2", "face": "(110)", "contact": "Ir"}, "name": "Ir on AlGaAs₂(110)", "semiconductor": "AlGaAs2", "semiconductor_face": "(110)", "contact": "Ir", "contact_structure": "fcc", "contact_space_group": "Fm-3m", "spin": "none, so any magnetic order is left out", "terminating_element": null, "segregated_element": null, "method": "Periodic cells of alternating semiconductor and contact, each with two interfaces and its own orientation of the contact, which takes the strain. The learned potential PET-MAD chose each cell's endings and arrangement. Our DFT code then relaxed all but the semiconductor's middle in r²SCAN (PAW, 480 eV). A barrier joins r²SCAN's Fermi level to the bulk's HSE06 band edges through the electrostatic potential in that middle, with spin–orbit coupling in the valence edge. It and the interface energy are means of the cell's two interfaces. The interface energy is against the bulk semiconductor and the strained contact, whose strain energy is the learned potential's, at the chemical potentials given, which are in the middle of any range that is left free, and against the pure element for any added atoms. That with no reservoir has each cell at the potentials that favour it least, of those that the two crystals allow with the difference between the two mixed elements held as given. A relaxation has settled once its forces are under 0.12 eV/Å and the next step promises under 0.03 eV, or once they are under 0.35 eV/Å and two steps have gained under 0.03 eV.", "check_against_measurements": {"summary": "The calculated electron barriers were compared with 84 published values, for cleanly laid metals and a few silicides on 16 semiconductors, and their difference between two semiconductors under one contact was 0.42 eV off (root mean square), or 0.38 eV without two partly finished cases. Diamond, SiC, GaN and ZnO were then set aside, as their barriers had been 0.6 to 1.2 eV off in separate checks of changing the contact, and on the other eleven it was 0.30 eV off, against 0.58 eV for predicting none, with barriers that were 0.16 eV too low on average, and nearly 0.4 eV on ZnS, ZnTe and CdTe. The difference between two contacts on one III–V crystal was worse than predicting none, and so was that between two nitrides or other such compounds on Si or Ge. On Ge, counting a later comparison, six of the seven contacts that were calculated under 0.35 eV measure 0.49 to 0.60. The ordered alloys, InAs, GaSb, AlSb, AlP, BP, BAs, BeTe, CdSe, the polar faces of CdS, compound contacts on any of these but Si and Ge, hole barriers, interface energies and the effect of changing the face are unchecked.", "properties": {"electron barrier": {"bar": "missed, with an error in a change of 0.42 eV, against a bar of 0.40 and 1.50 for predicting no change, once two partly finished cases are counted", "least_change_taken_as_resolved": "0.45 eV"}}, "failed": {"a barrier's change between two contacts on one III–V crystal": "an error in a change of 0.22 eV, against a bar of 0.40 and 0.17 for predicting no change", "a barrier's change between two nitrides or other such compounds on Si or Ge": "an error in a change of 0.36 eV, against a bar of 0.40 and 0.26 for predicting no change"}}, "notes": ["arsenic's chemical potential is against its layers as r²SCAN relaxed them, which lie much further apart than in grey arsenic", "every interface is clean and at 0 K; the search lets the outer 3 to 4 Å of each crystal mix, which for a reactive metal can take up most or all of the contact, as that may be only 11 Å thick", "the search is short and can miss the lowest arrangement, and the barriers have no image lowering or band bending", "the k-mesh is shifted to leave out the zone's centre, so states at a band's very edge aren't sampled; a negative barrier means that the Fermi level lies in the band, and its size is rough", "VASP supplied the band edges' small steps from the k-mesh to the true extrema, and the spin–orbit shift", "the two mixed elements' chemical potentials differ as the energies of formation of AlAs and GaAs do, or as nearly as the contact allows", "AlGaAs₂ is an ordered crystal, which stands for the alloy with equal parts", "a parent compound's calculated gap is 0.2 to 0.4 eV too narrow, so this crystal's is probably narrower than the real alloy's"], "caution": "Some of these results are doubtful; see the notes after them.", "electron_barrier_eV": 0.75, "hole_barrier_eV": 0.99, "hse06_band_gap_eV": 1.74, "interface_energy_J_per_m2": 0.85, "interface_energy_with_no_reservoir_J_per_m2": 0.97, "values_are": "means over the cells", "cells_without_a_result": 0, "barrier_standard_error_eV": 0.2, "barrier_standard_error_is": "from these cells' scatter", "chemical_potentials_against_the_elements_eV": {"Al": -0.79, "Ga": -0.45, "As": -0.45, "Ir": 0.0}, "cells": [{"contact_face": "(100)", "contact_strains_percent": [4.2, -1.5], "area_angstrom2": 45.5, "formula": "Al15As26Ga13Ir40", "electron_barrier_eV": 0.35, "hole_barrier_eV": 1.38, "interface_energy_J_per_m2": 0.61, "k_mesh": [6, 4, 1], "largest_force_eV_per_angstrom": 0.067, "relaxation_settled": true, "thickest_mixed_layer_angstrom": 0.6, "contact_atoms": 40, "contact_atoms_over_3.6_angstrom_from_the_semiconductors": 18, "structure_from_the_learned_potential": {"lattice_angstrom": [[0.0, 5.667, 0.0], [-8.029, 0.0, 0.0], [-0.025, 0.036, 39.48]], "species": ["Ir", "Ir", "Ir", "Ir", "Ir", "Ir", "Al", "Ir", "Ir", "Ir", "Ir", "Ir", "Al", "As", "Al", "As", "As", "As", "Ga", "Ga", "Al", "Al", "As", "As", "Ga", "As", "Ga", "As", "Al", "Al", "As", "As", "Ga", "As", "Ga", "As", "Al", "Al", "As", "As", "Ga", "As", "Ga", "As", "Al", "Al", "As", "As", "Ga", "As", "Ga", "As", "As", "As", "Al", "Al", "Ga", "Ga", "As", "As", "As", "Ga", "As", "Al", "Ir", "Ir", "Ir", "Ir", "Ir", "Al", "Ir", "Ir", "Ir", "Ir", "Ir", "Ir", "Ir", "Ir", "Ir", "Ir", "Ir", "Ir", "Ir", "Ir", "Ir", "Ir", "Ir", "Ir", "Ir", "Ir", "Ir", "Ir", "Ir", "Ir"], "cartesian_positions_angstrom": [[-0.334, 4.859, -15.987], [-2.999, 4.9, -15.922], [-0.308, 2.134, -15.925], [-5.677, 4.911, -15.91], [-2.994, 2.153, -15.89], [-5.649, 2.046, -15.904], [-1.586, 0.704, -14.282], [-7.051, 0.638, -14.065], [-7.029, 3.442, -14.053], [-4.378, 3.465, -13.977], [-4.178, 0.73, -13.876], [-1.678, 3.779, -13.759], [-5.827, 2.029, -12.425], [-7.988, 4.82, -12.37], [-2.826, 2.155, -12.346], [-3.449, 4.792, -12.244], [-2.039, 1.51, -10.066], [-5.966, 1.411, -10.059], [-0.0, 5.724, -10.042], [-3.945, 5.655, -9.875], [-6.043, 2.816, -8.037], [-1.994, 2.845, -8.01], [-0.004, 4.258, -8.067], [-4.02, 4.182, -7.98], [-4.015, 0.0, -6.022], [-6.022, 1.422, -6.022], [0.0, 0.0, -6.022], [-2.007, 1.422, -6.022], [-6.022, 2.833, -4.015], [-2.007, 2.833, -4.015], [-4.015, 4.245, -4.015], [0.0, 4.245, -4.015], [-4.015, 0.0, -2.007], [-6.022, 1.422, -2.007], [0.0, 0.0, -2.007], [-2.007, 1.422, -2.007], [-6.022, 2.833, 0.0], [-2.007, 2.833, 0.0], [-4.015, 4.245, 0.0], [0.0, 4.245, 0.0], [-4.015, 0.0, 2.007], [-6.022, 1.422, 2.007], [0.0, 0.0, 2.007], [-2.007, 1.422, 2.007], [-6.022, 2.833, 4.015], [-2.007, 2.833, 4.015], [-4.015, 4.245, 4.015], [0.0, 4.245, 4.015], [-4.015, 0.0, 6.022], [-6.022, 1.422, 6.022], [0.0, 0.0, 6.022], [-2.007, 1.422, 6.022], [-4.03, 4.185, 7.984], [-0.003, 4.258, 8.069], [-1.999, 2.855, 8.003], [-6.046, 2.812, 8.036], [-3.955, 5.652, 9.885], [-8.028, 5.719, 10.047], [-2.042, 1.487, 10.038], [-5.969, 1.415, 10.067], [-3.5, 4.813, 12.27], [-2.75, 2.139, 12.315], [-8.007, 4.859, 12.39], [-5.832, 2.066, 12.425], [-1.708, 3.827, 13.777], [-4.201, 0.773, 13.888], [-4.404, 3.492, 14.0], [-7.051, 3.47, 14.06], [-7.066, 0.678, 14.077], [-1.605, 0.737, 14.289], [-5.676, 2.075, 15.924], [-5.696, 4.942, 15.918], [-3.02, 2.184, 15.912], [-0.333, 2.166, 15.936], [-3.024, 4.937, 15.938], [-0.361, 4.892, 15.986], [-7.04, 0.7, 17.82], [-4.359, 0.688, 17.8], [-1.693, 0.704, 17.806], [-7.007, 3.539, 17.88], [-4.366, 3.544, 17.866], [-1.688, 3.509, 17.833], [-5.691, 4.988, 19.746], [-3.014, 4.954, 19.747], [-0.355, 4.963, 19.746], [-5.687, 2.118, 19.747], [-3.017, 2.085, 19.744], [-0.348, 2.113, 19.745], [-4.367, 3.546, 21.625], [-1.69, 3.509, 21.658], [-7.008, 3.54, 21.61], [-4.359, 0.692, 21.694], [-1.697, 0.709, 21.688], [-7.04, 0.708, 21.67]]}, "structure_relaxed_in_r2scan": {"lattice_angstrom": [[0.0, 5.667, 0.0], [-8.029, 0.0, 0.0], [-0.015, 0.029, 39.359]], "species": ["Ir", "Ir", "Ir", "Ir", "Ir", "Ir", "Al", "Ir", "Ir", "Ir", "Ir", "Ir", "Al", "As", "Al", "As", "As", "As", "Ga", "Ga", "Al", "Al", "As", "As", "Ga", "As", "Ga", "As", "Al", "Al", "As", "As", "Ga", "As", "Ga", "As", "Al", "Al", "As", "As", "Ga", "As", "Ga", "As", "Al", "Al", "As", "As", "Ga", "As", "Ga", "As", "As", "As", "Al", "Al", "Ga", "Ga", "As", "As", "As", "Ga", "As", "Al", "Ir", "Ir", "Ir", "Ir", "Ir", "Al", "Ir", "Ir", "Ir", "Ir", "Ir", "Ir", "Ir", "Ir", "Ir", "Ir", "Ir", "Ir", "Ir", "Ir", "Ir", "Ir", "Ir", "Ir", "Ir", "Ir", "Ir", "Ir", "Ir", "Ir"], "cartesian_positions_angstrom": [[-0.337, 4.855, -15.96], [-3.004, 4.891, -15.921], [-0.332, 2.196, -15.879], [-5.681, 4.88, -15.895], [-2.992, 2.201, -15.87], [-5.663, 2.126, -15.863], [-1.597, 0.703, -14.296], [-7.041, 0.65, -14.062], [-7.031, 3.458, -14.014], [-4.374, 3.454, -13.944], [-4.217, 0.751, -13.869], [-1.675, 3.709, -13.742], [-5.836, 2.043, -12.413], [-8.028, 4.868, -12.385], [-2.815, 2.13, -12.339], [-3.437, 4.818, -12.25], [-2.04, 1.503, -10.048], [-5.964, 1.394, -10.042], [-0.009, 5.729, -10.053], [-3.936, 5.645, -9.891], [-6.039, 2.816, -8.05], [-1.993, 2.85, -8.021], [0.001, 4.265, -8.062], [-4.021, 4.19, -7.972], [-4.015, 0.0, -6.022], [-6.022, 1.422, -6.022], [0.0, 0.0, -6.022], [-2.007, 1.422, -6.022], [-6.022, 2.833, -4.015], [-2.007, 2.833, -4.015], [-4.015, 4.245, -4.015], [0.0, 4.245, -4.015], [-4.015, 0.0, -2.007], [-6.022, 1.422, -2.007], [0.0, 0.0, -2.007], [-2.007, 1.422, -2.007], [-6.022, 2.833, 0.0], [-2.007, 2.833, 0.0], [-4.015, 4.245, 0.0], [0.0, 4.245, 0.0], [-4.015, 0.0, 2.007], [-6.022, 1.422, 2.007], [0.0, 0.0, 2.007], [-2.007, 1.422, 2.007], [-6.022, 2.833, 4.015], [-2.007, 2.833, 4.015], [-4.015, 4.245, 4.015], [0.0, 4.245, 4.015], [-4.015, 0.0, 6.022], [-6.022, 1.422, 6.022], [0.0, 0.0, 6.022], [-2.007, 1.422, 6.022], [-4.029, 4.194, 7.979], [0.002, 4.266, 8.066], [-1.997, 2.86, 8.019], [-6.042, 2.813, 8.053], [-3.951, 5.646, 9.904], [-8.038, 5.73, 10.059], [-2.046, 1.487, 10.03], [-5.971, 1.404, 10.056], [-3.483, 4.83, 12.277], [-2.725, 2.1, 12.343], [-8.044, 4.899, 12.408], [-5.838, 2.075, 12.424], [-1.7, 3.761, 13.776], [-4.24, 0.78, 13.885], [-4.39, 3.48, 13.985], [-7.048, 3.481, 14.031], [-7.051, 0.681, 14.079], [-1.61, 0.726, 14.321], [-5.684, 2.153, 15.894], [-5.689, 4.911, 15.906], [-3.009, 2.223, 15.895], [-0.345, 2.219, 15.904], [-3.021, 4.919, 15.942], [-0.352, 4.876, 15.967], [-7.035, 0.711, 17.718], [-4.355, 0.7, 17.709], [-1.686, 0.716, 17.718], [-7.002, 3.554, 17.874], [-4.369, 3.551, 17.878], [-1.684, 3.526, 17.848], [-5.692, 5.05, 19.694], [-3.024, 5.026, 19.692], [-0.341, 5.043, 19.692], [-5.683, 2.047, 19.69], [-3.019, 2.042, 19.688], [-0.329, 2.067, 19.689], [-4.369, 3.547, 21.507], [-1.685, 3.522, 21.533], [-7.001, 3.546, 21.505], [-4.355, 0.705, 21.674], [-1.688, 0.728, 21.661], [-7.035, 0.721, 21.661]]}}, {"contact_face": "(110)", "contact_strains_percent": [-1.5, -1.7], "area_angstrom2": 91.0, "formula": "Al30As52Ga25Ir79", "electron_barrier_eV": 1.01, "hole_barrier_eV": 0.73, "interface_energy_J_per_m2": 0.93, "k_mesh": [4, 2, 1], "largest_force_eV_per_angstrom": 0.062, "relaxation_settled": true, "thickest_mixed_layer_angstrom": 1.6, "contact_atoms": 79, "contact_atoms_over_3.6_angstrom_from_the_semiconductors": 38, "structure_from_the_learned_potential": {"lattice_angstrom": [[8.029, 0.0, 0.0], [0.0, 11.333, 0.0], [2.231, -2.1, 38.53]], "species": ["Ir", "Ir", "Ir", "Ir", "Ir", "Ir", "Ir", "Ir", "Ir", "Ir", "Ir", "Ir", "Ir", "Ir", "Ir", "Ir", "Ir", "Ir", "Al", "Al", "Al", "Ir", "Ir", "Ir", "Ir", "Al", "Al", "Al", "Ir", "Ir", "Ir", "As", "As", "As", "As", "As", "As", "As", "As", "Ga", "Ga", "Ga", "Ga", "Al", "Al", "Al", "Al", "As", "As", "As", "As", "Ga", "As", "Ga", "As", "Ga", "As", "Ga", "As", "Al", "Al", "Al", "Al", "As", "As", "As", "As", "Ga", "As", "Ga", "As", "Ga", "As", "Ga", "As", "Al", "Al", "Al", "Al", "As", "As", "As", "As", "Ga", "As", "Ga", "As", "Ga", "As", "Ga", "As", "Al", "Al", "Al", "Al", "As", "As", "As", "As", "Ga", "As", "Ga", "As", "Ga", "As", "Ga", "As", "As", "As", "As", "As", "Al", "Al", "Al", "Al", "Ga", "Ga", "Ga", "Ga", "As", "As", "As", "As", "As", "As", "As", "As", "Ir", "Al", "Al", "Ga", "Ir", "Al", "Ir", "Ir", "Ir", "Ir", "Ir", "Ir", "Ir", "Al", "Ir", "Ir", "Ir", "Ir", "Ir", "Ir", "Ir", "Ir", "Ir", "Ir", "Ir", "Ir", "Ir", "Ir", "Ir", "Ir", "Ir", "Ir", "Ir", "Ir", "Ir", "Ir", "Ir", "Ir", "Ir", "Ir", "Ir", "Ir", "Ir", "Ir", "Ir", "Ir", "Ir", "Ir", "Ir", "Ir", "Ir", "Ir", "Ir", "Ir", "Ir", "Ir", "Ir", "Ir", "Ir"], "cartesian_positions_angstrom": [[2.463, 1.745, -16.498], [5.104, 5.506, -16.467], [7.803, 1.718, -16.512], [7.81, 9.221, -16.518], [5.101, 1.75, -16.481], [2.49, 5.487, -16.444], [5.102, 9.263, -16.423], [7.804, 5.46, -16.369], [2.444, 9.254, -16.356], [1.076, 11.193, -15.183], [6.478, 11.188, -15.158], [6.416, 3.553, -15.092], [3.779, 11.243, -15.108], [6.454, 7.393, -15.019], [1.148, 3.556, -15.033], [3.782, 7.369, -14.996], [1.13, 7.326, -14.971], [3.769, 2.698, -14.34], [7.766, 9.423, -13.946], [5.178, 5.379, -13.846], [7.811, 1.734, -13.81], [2.669, 5.244, -13.743], [5.172, 9.362, -13.713], [7.742, 5.48, -13.637], [2.25, 9.456, -13.435], [2.334, 0.694, -13.235], [5.23, 0.731, -13.232], [1.594, 7.113, -12.467], [5.917, 2.94, -12.416], [1.802, 2.892, -12.393], [6.885, 7.676, -12.393], [3.816, 4.134, -11.852], [3.95, 9.747, -11.762], [7.894, 4.112, -11.662], [0.479, 9.331, -11.538], [6.008, 1.576, -10.277], [1.904, 1.563, -10.257], [6.136, 7.116, -10.126], [2.062, 6.963, -10.0], [7.988, 11.372, -10.069], [3.97, 11.522, -10.008], [4.116, 5.678, -9.886], [0.02, 5.627, -9.728], [2.003, 8.517, -8.072], [6.014, 8.527, -8.071], [6.035, 2.763, -8.062], [2.026, 2.791, -8.065], [4.002, 9.971, -8.062], [8.015, 9.95, -8.043], [4.056, 4.177, -7.982], [0.007, 4.123, -7.878], [8.029, 0.0, -6.022], [6.022, 7.089, -6.022], [8.029, 5.667, -6.022], [6.022, 1.422, -6.022], [4.015, 0.0, -6.022], [2.007, 7.089, -6.022], [4.015, 5.667, -6.022], [2.007, 1.422, -6.022], [6.022, 8.5, -4.015], [6.022, 2.833, -4.015], [2.007, 8.5, -4.015], [2.007, 2.833, -4.015], [8.029, 9.911, -4.015], [8.029, 4.245, -4.015], [4.015, 9.911, -4.015], [4.015, 4.245, -4.015], [8.029, 0.0, -2.007], [6.022, 7.089, -2.007], [8.029, 5.667, -2.007], [6.022, 1.422, -2.007], [4.015, 0.0, -2.007], [2.007, 7.089, -2.007], [4.015, 5.667, -2.007], [2.007, 1.422, -2.007], [6.022, 8.5, 0.0], [6.022, 2.833, 0.0], [2.007, 8.5, 0.0], [2.007, 2.833, 0.0], [8.029, 9.911, 0.0], [8.029, 4.245, 0.0], [4.015, 9.911, 0.0], [4.015, 4.245, 0.0], [8.029, 0.0, 2.007], [6.022, 7.089, 2.007], [8.029, 5.667, 2.007], [6.022, 1.422, 2.007], [4.015, 0.0, 2.007], [2.007, 7.089, 2.007], [4.015, 5.667, 2.007], [2.007, 1.422, 2.007], [6.022, 8.5, 4.015], [6.022, 2.833, 4.015], [2.007, 8.5, 4.015], [2.007, 2.833, 4.015], [8.029, 9.911, 4.015], [8.029, 4.245, 4.015], [4.015, 9.911, 4.015], [4.015, 4.245, 4.015], [8.029, 0.0, 6.022], [6.022, 7.089, 6.022], [8.029, 5.667, 6.022], [6.022, 1.422, 6.022], [4.015, 0.0, 6.022], [2.007, 7.089, 6.022], [4.015, 5.667, 6.022], [2.007, 1.422, 6.022], [0.028, 9.84, 7.933], [3.99, 9.845, 7.962], [7.995, 4.261, 8.017], [4.028, 4.269, 8.065], [6.04, 8.498, 8.011], [1.984, 2.891, 8.043], [6.01, 2.825, 8.063], [2.009, 8.418, 8.12], [7.995, 11.324, 9.821], [3.911, 11.351, 9.843], [8.021, 5.788, 9.924], [4.162, 5.858, 9.929], [5.966, 1.35, 10.042], [1.895, 1.467, 10.064], [6.117, 7.331, 10.141], [2.05, 7.088, 10.369], [3.768, 9.888, 11.832], [0.212, 9.922, 11.848], [0.367, 4.272, 11.924], [4.269, 5.178, 12.322], [0.94, 1.84, 12.391], [5.997, 8.692, 12.454], [6.163, 1.612, 12.52], [3.366, 1.542, 12.634], [2.001, 5.857, 12.905], [1.963, 8.237, 13.109], [1.98, 10.712, 13.449], [4.691, 11.021, 13.772], [7.354, 11.047, 13.774], [4.65, 3.353, 13.814], [4.618, 7.096, 13.833], [7.458, 7.135, 13.862], [7.318, 3.417, 13.877], [2.036, 3.423, 13.98], [6.023, 9.063, 15.066], [6.02, 5.293, 15.179], [0.692, 1.486, 15.152], [3.336, 9.046, 15.188], [0.691, 5.286, 15.226], [0.669, 9.039, 15.231], [6.017, 1.493, 15.258], [3.311, 5.276, 15.274], [3.352, 1.474, 15.279], [1.991, 10.937, 16.542], [4.668, 3.396, 16.562], [4.682, 10.917, 16.569], [7.367, 3.399, 16.565], [7.358, 10.931, 16.577], [4.671, 7.214, 16.578], [7.349, 7.202, 16.571], [2.006, 7.19, 16.583], [1.999, 3.361, 16.612], [3.332, 1.502, 18.0], [3.337, 9.066, 17.96], [3.339, 5.288, 17.951], [0.664, 1.497, 17.95], [0.665, 9.059, 17.972], [0.663, 5.287, 17.932], [6.015, 1.494, 17.93], [6.015, 9.067, 17.948], [6.014, 5.268, 17.944], [1.997, 10.948, 19.296], [2.0, 7.135, 19.322], [1.995, 3.4, 19.348], [7.35, 10.954, 19.342], [7.347, 7.156, 19.313], [7.354, 3.398, 19.291], [4.679, 10.955, 19.336], [4.68, 7.16, 19.324], [4.682, 3.398, 19.313], [0.651, 9.047, 20.668], [0.658, 5.262, 20.728], [0.643, 1.536, 20.718], [6.011, 9.037, 20.656], [6.014, 5.283, 20.7], [6.014, 1.543, 20.7], [3.345, 9.042, 20.682], [3.351, 5.252, 20.723], [3.351, 1.536, 20.713]]}, "structure_relaxed_in_r2scan": {"lattice_angstrom": [[8.029, 0.0, 0.0], [0.0, 11.333, 0.0], [2.259, -2.129, 38.541]], "species": ["Ir", "Ir", "Ir", "Ir", "Ir", "Ir", "Ir", "Ir", "Ir", "Ir", "Ir", "Ir", "Ir", "Ir", "Ir", "Ir", "Ir", "Ir", "Al", "Al", "Al", "Ir", "Ir", "Ir", "Ir", "Al", "Al", "Al", "Ir", "Ir", "Ir", "As", "As", "As", "As", "As", "As", "As", "As", "Ga", "Ga", "Ga", "Ga", "Al", "Al", "Al", "Al", "As", "As", "As", "As", "Ga", "As", "Ga", "As", "Ga", "As", "Ga", "As", "Al", "Al", "Al", "Al", "As", "As", "As", "As", "Ga", "As", "Ga", "As", "Ga", "As", "Ga", "As", "Al", "Al", "Al", "Al", "As", "As", "As", "As", "Ga", "As", "Ga", "As", "Ga", "As", "Ga", "As", "Al", "Al", "Al", "Al", "As", "As", "As", "As", "Ga", "As", "Ga", "As", "Ga", "As", "Ga", "As", "As", "As", "As", "As", "Al", "Al", "Al", "Al", "Ga", "Ga", "Ga", "Ga", "As", "As", "As", "As", "As", "As", "As", "As", "Ir", "Al", "Al", "Ga", "Ir", "Al", "Ir", "Ir", "Ir", "Ir", "Ir", "Ir", "Ir", "Al", "Ir", "Ir", "Ir", "Ir", "Ir", "Ir", "Ir", "Ir", "Ir", "Ir", "Ir", "Ir", "Ir", "Ir", "Ir", "Ir", "Ir", "Ir", "Ir", "Ir", "Ir", "Ir", "Ir", "Ir", "Ir", "Ir", "Ir", "Ir", "Ir", "Ir", "Ir", "Ir", "Ir", "Ir", "Ir", "Ir", "Ir", "Ir", "Ir", "Ir", "Ir", "Ir", "Ir", "Ir", "Ir"], "cartesian_positions_angstrom": [[2.446, 1.806, -16.468], [5.098, 5.539, -16.481], [7.779, 1.757, -16.49], [7.786, 9.272, -16.526], [5.07, 1.806, -16.468], [2.47, 5.509, -16.432], [5.076, 9.298, -16.436], [7.774, 5.534, -16.399], [2.421, 9.3, -16.41], [1.059, 11.221, -15.175], [6.454, 11.219, -15.147], [6.391, 3.629, -15.077], [3.758, 11.262, -15.136], [6.435, 7.439, -15.032], [1.095, 3.622, -15.051], [3.749, 7.423, -15.037], [1.117, 7.388, -15.051], [3.799, 2.644, -14.237], [7.742, 9.446, -13.94], [5.14, 5.46, -13.888], [7.783, 1.768, -13.827], [2.653, 5.248, -13.763], [5.116, 9.385, -13.737], [7.718, 5.554, -13.665], [2.246, 9.48, -13.433], [2.311, 0.714, -13.229], [5.207, 0.696, -13.205], [1.63, 7.136, -12.525], [5.906, 2.889, -12.36], [1.755, 2.913, -12.416], [6.818, 7.724, -12.394], [3.806, 4.114, -11.923], [3.956, 9.728, -11.718], [7.849, 4.157, -11.694], [0.477, 9.329, -11.537], [6.004, 1.55, -10.255], [1.906, 1.576, -10.271], [6.16, 7.085, -10.1], [2.076, 6.939, -10.045], [8.006, 11.375, -10.057], [3.961, 11.52, -9.983], [4.139, 5.656, -9.92], [0.038, 5.609, -9.743], [2.007, 8.493, -8.086], [6.016, 8.52, -8.07], [6.049, 2.765, -8.065], [2.037, 2.79, -8.075], [3.997, 9.961, -8.051], [8.027, 9.939, -8.038], [4.067, 4.182, -7.991], [0.023, 4.132, -7.875], [8.029, 0.0, -6.022], [6.022, 7.089, -6.022], [8.029, 5.667, -6.022], [6.022, 1.422, -6.022], [4.015, 0.0, -6.022], [2.007, 7.089, -6.022], [4.015, 5.667, -6.022], [2.007, 1.422, -6.022], [6.022, 8.5, -4.015], [6.022, 2.833, -4.015], [2.007, 8.5, -4.015], [2.007, 2.833, -4.015], [8.029, 9.911, -4.015], [8.029, 4.245, -4.015], [4.015, 9.911, -4.015], [4.015, 4.245, -4.015], [8.029, 0.0, -2.007], [6.022, 7.089, -2.007], [8.029, 5.667, -2.007], [6.022, 1.422, -2.007], [4.015, 0.0, -2.007], [2.007, 7.089, -2.007], [4.015, 5.667, -2.007], [2.007, 1.422, -2.007], [6.022, 8.5, 0.0], [6.022, 2.833, 0.0], [2.007, 8.5, 0.0], [2.007, 2.833, 0.0], [8.029, 9.911, 0.0], [8.029, 4.245, 0.0], [4.015, 9.911, 0.0], [4.015, 4.245, 0.0], [8.029, 0.0, 2.007], [6.022, 7.089, 2.007], [8.029, 5.667, 2.007], [6.022, 1.422, 2.007], [4.015, 0.0, 2.007], [2.007, 7.089, 2.007], [4.015, 5.667, 2.007], [2.007, 1.422, 2.007], [6.022, 8.5, 4.015], [6.022, 2.833, 4.015], [2.007, 8.5, 4.015], [2.007, 2.833, 4.015], [8.029, 9.911, 4.015], [8.029, 4.245, 4.015], [4.015, 9.911, 4.015], [4.015, 4.245, 4.015], [8.029, 0.0, 6.022], [6.022, 7.089, 6.022], [8.029, 5.667, 6.022], [6.022, 1.422, 6.022], [4.015, 0.0, 6.022], [2.007, 7.089, 6.022], [4.015, 5.667, 6.022], [2.007, 1.422, 6.022], [0.03, 9.832, 7.918], [3.981, 9.86, 7.963], [7.984, 4.246, 7.996], [4.031, 4.258, 8.061], [6.029, 8.515, 8.001], [1.984, 2.88, 8.062], [6.006, 2.807, 8.071], [2.012, 8.415, 8.125], [7.999, 11.281, 9.834], [3.899, 11.34, 9.873], [8.004, 5.76, 9.911], [4.13, 5.857, 9.926], [5.974, 1.329, 10.055], [1.876, 1.444, 10.069], [6.104, 7.326, 10.111], [2.019, 7.071, 10.298], [3.742, 9.863, 11.859], [0.228, 9.871, 11.89], [0.348, 4.282, 11.907], [4.272, 5.21, 12.322], [0.948, 1.846, 12.398], [5.984, 8.608, 12.421], [6.14, 1.622, 12.541], [3.391, 1.56, 12.64], [2.0, 5.847, 12.849], [1.98, 8.203, 13.251], [1.981, 10.762, 13.471], [4.689, 11.015, 13.788], [7.363, 11.067, 13.772], [4.639, 3.382, 13.841], [4.599, 7.122, 13.85], [7.498, 7.178, 13.895], [7.349, 3.433, 13.891], [2.025, 3.436, 13.977], [6.037, 9.086, 15.073], [6.022, 5.306, 15.195], [0.686, 1.482, 15.174], [3.352, 9.073, 15.223], [0.695, 5.314, 15.221], [0.676, 9.061, 15.25], [6.023, 1.508, 15.255], [3.323, 5.291, 15.276], [3.362, 1.478, 15.272], [1.999, 10.951, 16.58], [4.67, 3.414, 16.568], [4.69, 10.936, 16.59], [7.372, 3.414, 16.561], [7.354, 10.947, 16.598], [4.689, 7.216, 16.572], [7.361, 7.212, 16.564], [2.018, 7.198, 16.607], [2.003, 3.377, 16.587], [3.346, 1.516, 18.007], [3.349, 9.077, 17.978], [3.347, 5.299, 17.963], [0.674, 1.517, 17.969], [0.67, 9.071, 17.989], [0.676, 5.298, 17.958], [6.025, 1.521, 17.94], [6.025, 9.077, 17.959], [6.027, 5.28, 17.954], [2.005, 10.96, 19.31], [2.017, 7.158, 19.328], [2.003, 3.408, 19.354], [7.356, 10.97, 19.346], [7.361, 7.169, 19.311], [7.357, 3.41, 19.3], [4.686, 10.973, 19.347], [4.682, 7.171, 19.335], [4.691, 3.403, 19.327], [0.662, 9.068, 20.684], [0.662, 5.283, 20.702], [0.656, 1.539, 20.732], [6.023, 9.065, 20.663], [6.022, 5.287, 20.699], [6.023, 1.542, 20.706], [3.35, 9.064, 20.697], [3.355, 5.263, 20.707], [3.344, 1.539, 20.724]]}}, {"contact_face": "(110)", "contact_strains_percent": [-1.5, -1.7], "area_angstrom2": 91.0, "formula": "Al30As52Ga24Ir80", "electron_barrier_eV": 0.87, "hole_barrier_eV": 0.87, "interface_energy_J_per_m2": 1.0, "rough_electron_barriers_at_the_semiconductors_upper_and_lower_faces_from_the_field_in_its_middle_eV": [1.04, 0.71], "depth_of_the_deepest_atom_whose_bonding_differs_from_the_bulks_angstrom": 3.9, "k_mesh": [4, 2, 1], "largest_force_eV_per_angstrom": 0.112, "relaxation_settled": true, "thickest_mixed_layer_angstrom": 1.8, "contact_atoms": 80, "contact_atoms_over_3.6_angstrom_from_the_semiconductors": 39, "structure_from_the_learned_potential": {"lattice_angstrom": [[8.029, 0.0, 0.0], [0.0, 11.333, 0.0], [-3.804, 0.973, 38.109]], "species": ["Ir", "Ir", "Ir", "Ir", "Ir", "Ir", "Ir", "Ir", "Ir", "Ir", "Ir", "Ir", "Ir", "Ir", "Ir", "Ir", "Ir", "Ir", "Al", "Ir", "Ir", "Ir", "Ir", "Ir", "Ir", "Ir", "Ir", "Al", "Al", "Al", "Al", "Al", "As", "As", "As", "As", "As", "As", "As", "As", "Ga", "Ga", "Ga", "Ga", "Al", "Al", "Al", "Al", "As", "As", "As", "As", "Ga", "As", "Ga", "As", "Ga", "As", "Ga", "As", "Al", "Al", "Al", "Al", "As", "As", "As", "As", "Ga", "As", "Ga", "As", "Ga", "As", "Ga", "As", "Al", "Al", "Al", "Al", "As", "As", "As", "As", "Ga", "As", "Ga", "As", "Ga", "As", "Ga", "As", "Al", "Al", "Al", "Al", "As", "As", "As", "As", "Ga", "As", "Ga", "As", "Ga", "As", "Ga", "As", "As", "As", "As", "As", "Al", "Al", "Al", "Al", "Ga", "As", "As", "Ga", "Ga", "As", "As", "As", "As", "As", "Ir", "Ir", "Ir", "Ir", "Ir", "Ir", "As", "Ga", "Al", "Al", "Al", "Ir", "Ir", "Ir", "Al", "Ir", "Ir", "Ir", "Ir", "Ir", "Ir", "Ir", "Ir", "Ir", "Ir", "Ir", "Ir", "Ir", "Ir", "Ir", "Ir", "Ir", "Ir", "Ir", "Ir", "Ir", "Ir", "Ir", "Ir", "Ir", "Ir", "Ir", "Ir", "Ir", "Ir", "Ir", "Ir", "Ir", "Ir", "Ir", "Ir", "Ir", "Ir", "Ir", "Ir", "Ir", "Ir", "Ir", "Ir", "Ir"], "cartesian_positions_angstrom": [[1.676, 5.754, -16.625], [2.55, 3.224, -16.597], [5.244, 7.03, -16.609], [7.921, 10.81, -16.583], [6.132, 4.509, -16.577], [7.022, 1.998, -16.567], [0.74, 8.273, -16.561], [3.471, 0.711, -16.541], [4.334, 9.542, -16.488], [3.905, 5.123, -15.309], [6.557, 8.943, -15.258], [2.936, 7.624, -15.225], [1.273, 1.371, -15.228], [0.328, 3.903, -15.249], [2.096, 10.139, -15.181], [7.508, 6.384, -15.201], [4.789, 2.633, -15.165], [5.724, 11.448, -15.129], [5.184, 6.968, -14.071], [7.095, 2.074, -13.828], [3.476, 0.684, -13.805], [7.934, 10.884, -13.798], [2.593, 3.236, -13.726], [1.779, 5.754, -13.704], [0.591, 8.276, -13.658], [4.322, 9.304, -13.69], [6.047, 4.631, -13.627], [6.46, 9.099, -12.593], [1.338, 1.349, -12.562], [7.514, 6.38, -12.574], [4.976, 2.262, -12.557], [2.697, 7.771, -12.478], [0.309, 3.964, -12.407], [3.89, 4.829, -12.375], [3.41, 10.552, -11.92], [0.857, 9.916, -11.788], [6.214, 7.168, -10.275], [5.838, 1.492, -10.16], [2.208, 7.16, -10.052], [1.787, 1.473, -10.026], [4.168, 5.737, -10.0], [0.227, 5.648, -10.019], [7.857, 11.348, -9.862], [3.854, 11.484, -9.719], [6.076, 8.419, -8.089], [5.999, 2.808, -8.072], [1.962, 2.87, -8.03], [2.038, 8.496, -8.018], [4.026, 4.238, -8.055], [8.0, 4.259, -8.033], [4.054, 9.849, -7.97], [8.018, 9.86, -7.962], [8.029, 0.0, -6.022], [6.022, 7.089, -6.022], [8.029, 5.667, -6.022], [6.022, 1.422, -6.022], [4.015, 0.0, -6.022], [2.007, 7.089, -6.022], [4.015, 5.667, -6.022], [2.007, 1.422, -6.022], [6.022, 8.5, -4.015], [6.022, 2.833, -4.015], [2.007, 8.5, -4.015], [2.007, 2.833, -4.015], [8.029, 9.911, -4.015], [8.029, 4.245, -4.015], [4.015, 9.911, -4.015], [4.015, 4.245, -4.015], [8.029, 0.0, -2.007], [6.022, 7.089, -2.007], [8.029, 5.667, -2.007], [6.022, 1.422, -2.007], [4.015, 0.0, -2.007], [2.007, 7.089, -2.007], [4.015, 5.667, -2.007], [2.007, 1.422, -2.007], [6.022, 8.5, 0.0], [6.022, 2.833, 0.0], [2.007, 8.5, 0.0], [2.007, 2.833, 0.0], [8.029, 9.911, 0.0], [8.029, 4.245, 0.0], [4.015, 9.911, 0.0], [4.015, 4.245, 0.0], [8.029, 0.0, 2.007], [6.022, 7.089, 2.007], [8.029, 5.667, 2.007], [6.022, 1.422, 2.007], [4.015, 0.0, 2.007], [2.007, 7.089, 2.007], [4.015, 5.667, 2.007], [2.007, 1.422, 2.007], [6.022, 8.5, 4.015], [6.022, 2.833, 4.015], [2.007, 8.5, 4.015], [2.007, 2.833, 4.015], [8.029, 9.911, 4.015], [8.029, 4.245, 4.015], [4.015, 9.911, 4.015], [4.015, 4.245, 4.015], [8.029, 0.0, 6.022], [6.022, 7.089, 6.022], [8.029, 5.667, 6.022], [6.022, 1.422, 6.022], [4.015, 0.0, 6.022], [2.007, 7.089, 6.022], [4.015, 5.667, 6.022], [2.007, 1.422, 6.022], [0.04, 9.836, 7.931], [4.13, 9.906, 8.003], [7.925, 4.27, 8.017], [4.012, 4.316, 8.099], [5.934, 2.806, 8.023], [2.029, 2.919, 8.064], [2.111, 8.496, 8.064], [6.096, 8.328, 8.175], [0.279, 0.352, 9.486], [7.072, 6.077, 9.551], [2.342, 1.576, 10.083], [4.071, 11.126, 10.177], [4.734, 5.364, 10.266], [6.394, 1.65, 10.198], [2.056, 7.344, 10.481], [5.148, 8.263, 10.742], [0.933, 10.021, 11.154], [0.085, 3.656, 11.33], [0.242, 6.163, 11.692], [3.189, 9.325, 11.737], [5.997, 11.304, 11.946], [7.116, 8.682, 12.038], [3.759, 6.653, 12.119], [1.937, 2.412, 12.366], [4.506, 3.269, 12.537], [2.154, 4.935, 13.003], [3.912, 0.538, 13.216], [6.078, 6.594, 13.177], [7.604, 1.641, 13.244], [6.822, 4.15, 13.287], [0.472, 10.593, 13.384], [1.44, 7.963, 13.344], [5.057, 9.283, 13.44], [4.415, 4.893, 14.378], [2.79, 9.924, 14.55], [0.139, 6.077, 14.611], [5.415, 2.334, 14.638], [6.307, 11.157, 14.701], [1.882, 1.088, 14.703], [7.242, 8.616, 14.688], [3.678, 7.39, 14.697], [0.99, 3.558, 14.731], [1.452, 7.971, 16.022], [4.099, 0.462, 16.016], [6.769, 4.222, 16.023], [5.909, 6.737, 16.014], [4.981, 9.252, 16.052], [0.532, 10.529, 16.083], [2.351, 5.445, 16.052], [3.226, 2.971, 16.03], [7.648, 1.698, 16.086], [2.755, 9.894, 17.394], [7.229, 8.622, 17.405], [3.681, 7.36, 17.398], [1.871, 1.071, 17.428], [6.32, 11.141, 17.424], [0.976, 3.581, 17.42], [5.449, 2.335, 17.423], [0.099, 6.097, 17.385], [4.57, 4.848, 17.386], [0.531, 10.516, 18.808], [4.999, 9.26, 18.811], [1.43, 7.998, 18.721], [7.679, 1.698, 18.81], [4.11, 0.443, 18.769], [6.788, 4.225, 18.779], [3.203, 2.951, 18.794], [5.897, 6.743, 18.786], [2.32, 5.471, 18.792], [6.348, 11.142, 20.182], [2.765, 9.882, 20.124], [7.245, 8.639, 20.157], [5.45, 2.321, 20.154], [1.879, 1.065, 20.195], [4.543, 4.842, 20.125], [0.972, 3.579, 20.168], [3.644, 7.366, 20.135], [0.098, 6.118, 20.131]]}, "structure_relaxed_in_r2scan": {"lattice_angstrom": [[8.029, 0.0, 0.0], [0.0, 11.333, 0.0], [-3.805, 0.942, 38.1]], "species": ["Ir", "Ir", "Ir", "Ir", "Ir", "Ir", "Ir", "Ir", "Ir", "Ir", "Ir", "Ir", "Ir", "Ir", "Ir", "Ir", "Ir", "Ir", "Al", "Ir", "Ir", "Ir", "Ir", "Ir", "Ir", "Ir", "Ir", "Al", "Al", "Al", "Al", "Al", "As", "As", "As", "As", "As", "As", "As", "As", "Ga", "Ga", "Ga", "Ga", "Al", "Al", "Al", "Al", "As", "As", "As", "As", "Ga", "As", "Ga", "As", "Ga", "As", "Ga", "As", "Al", "Al", "Al", "Al", "As", "As", "As", "As", "Ga", "As", "Ga", "As", "Ga", "As", "Ga", "As", "Al", "Al", "Al", "Al", "As", "As", "As", "As", "Ga", "As", "Ga", "As", "Ga", "As", "Ga", "As", "Al", "Al", "Al", "Al", "As", "As", "As", "As", "Ga", "As", "Ga", "As", "Ga", "As", "Ga", "As", "As", "As", "As", "As", "Al", "Al", "Al", "Al", "Ga", "As", "As", "Ga", "Ga", "As", "As", "As", "As", "As", "Ir", "Ir", "Ir", "Ir", "Ir", "Ir", "As", "Ga", "Al", "Al", "Al", "Ir", "Ir", "Ir", "Al", "Ir", "Ir", "Ir", "Ir", "Ir", "Ir", "Ir", "Ir", "Ir", "Ir", "Ir", "Ir", "Ir", "Ir", "Ir", "Ir", "Ir", "Ir", "Ir", "Ir", "Ir", "Ir", "Ir", "Ir", "Ir", "Ir", "Ir", "Ir", "Ir", "Ir", "Ir", "Ir", "Ir", "Ir", "Ir", "Ir", "Ir", "Ir", "Ir", "Ir", "Ir", "Ir", "Ir", "Ir", "Ir"], "cartesian_positions_angstrom": [[1.697, 5.778, -16.605], [2.565, 3.258, -16.599], [5.248, 7.053, -16.612], [7.919, 10.836, -16.582], [6.142, 4.526, -16.578], [7.028, 2.024, -16.562], [0.75, 8.291, -16.578], [3.472, 0.737, -16.532], [4.337, 9.562, -16.51], [3.904, 5.146, -15.288], [6.564, 8.958, -15.253], [2.936, 7.645, -15.218], [1.263, 1.39, -15.216], [0.336, 3.914, -15.241], [2.095, 10.177, -15.219], [7.509, 6.412, -15.208], [4.794, 2.657, -15.179], [5.718, 11.472, -15.134], [5.201, 7.005, -14.089], [7.085, 2.083, -13.838], [3.475, 0.705, -13.799], [7.937, 10.897, -13.796], [2.591, 3.248, -13.725], [1.743, 5.773, -13.728], [0.574, 8.292, -13.62], [4.315, 9.342, -13.718], [6.039, 4.661, -13.607], [6.443, 9.175, -12.6], [1.32, 1.401, -12.568], [7.49, 6.408, -12.576], [5.008, 2.228, -12.553], [2.7, 7.786, -12.496], [0.267, 3.992, -12.396], [3.911, 4.788, -12.366], [3.395, 10.576, -11.915], [0.853, 9.934, -11.776], [6.196, 7.15, -10.282], [5.857, 1.477, -10.163], [2.225, 7.138, -10.074], [1.783, 1.494, -10.032], [4.181, 5.701, -9.998], [0.236, 5.616, -10.035], [7.88, 11.341, -9.84], [3.855, 11.499, -9.72], [6.062, 8.41, -8.097], [5.998, 2.8, -8.079], [1.957, 2.874, -8.028], [2.039, 8.484, -8.041], [4.024, 4.23, -8.042], [7.993, 4.261, -8.025], [4.048, 9.854, -7.974], [8.014, 9.845, -7.954], [8.029, 0.0, -6.022], [6.022, 7.089, -6.022], [8.029, 5.667, -6.022], [6.022, 1.422, -6.022], [4.015, 0.0, -6.022], [2.007, 7.089, -6.022], [4.015, 5.667, -6.022], [2.007, 1.422, -6.022], [6.022, 8.5, -4.015], [6.022, 2.833, -4.015], [2.007, 8.5, -4.015], [2.007, 2.833, -4.015], [8.029, 9.911, -4.015], [8.029, 4.245, -4.015], [4.015, 9.911, -4.015], [4.015, 4.245, -4.015], [8.029, 0.0, -2.007], [6.022, 7.089, -2.007], [8.029, 5.667, -2.007], [6.022, 1.422, -2.007], [4.015, 0.0, -2.007], [2.007, 7.089, -2.007], [4.015, 5.667, -2.007], [2.007, 1.422, -2.007], [6.022, 8.5, 0.0], [6.022, 2.833, 0.0], [2.007, 8.5, 0.0], [2.007, 2.833, 0.0], [8.029, 9.911, 0.0], [8.029, 4.245, 0.0], [4.015, 9.911, 0.0], [4.015, 4.245, 0.0], [8.029, 0.0, 2.007], [6.022, 7.089, 2.007], [8.029, 5.667, 2.007], [6.022, 1.422, 2.007], [4.015, 0.0, 2.007], [2.007, 7.089, 2.007], [4.015, 5.667, 2.007], [2.007, 1.422, 2.007], [6.022, 8.5, 4.015], [6.022, 2.833, 4.015], [2.007, 8.5, 4.015], [2.007, 2.833, 4.015], [8.029, 9.911, 4.015], [8.029, 4.245, 4.015], [4.015, 9.911, 4.015], [4.015, 4.245, 4.015], [8.029, 0.0, 6.022], [6.022, 7.089, 6.022], [8.029, 5.667, 6.022], [6.022, 1.422, 6.022], [4.015, 0.0, 6.022], [2.007, 7.089, 6.022], [4.015, 5.667, 6.022], [2.007, 1.422, 6.022], [0.023, 9.845, 7.932], [4.127, 9.884, 7.976], [7.931, 4.266, 8.012], [4.024, 4.334, 8.098], [5.942, 2.801, 8.035], [2.045, 2.922, 8.076], [2.092, 8.485, 8.08], [6.092, 8.321, 8.184], [0.252, 0.367, 9.515], [7.127, 6.086, 9.544], [2.346, 1.554, 10.072], [4.045, 11.108, 10.142], [4.773, 5.399, 10.259], [6.351, 1.636, 10.216], [2.052, 7.35, 10.495], [5.173, 8.3, 10.743], [0.899, 9.965, 11.095], [0.116, 3.621, 11.349], [0.282, 6.132, 11.697], [3.206, 9.348, 11.755], [5.965, 11.212, 11.905], [7.123, 8.628, 12.074], [3.786, 6.659, 12.136], [1.998, 2.382, 12.356], [4.493, 3.204, 12.557], [2.189, 4.92, 13.024], [3.936, 0.525, 13.244], [6.09, 6.579, 13.222], [7.635, 1.605, 13.278], [6.832, 4.114, 13.303], [0.486, 10.547, 13.354], [1.459, 7.94, 13.354], [5.056, 9.254, 13.458], [4.438, 4.871, 14.36], [2.784, 9.898, 14.566], [0.147, 6.051, 14.619], [5.43, 2.34, 14.687], [6.314, 11.154, 14.691], [1.874, 1.065, 14.708], [7.252, 8.595, 14.704], [3.688, 7.379, 14.716], [0.988, 3.542, 14.726], [1.456, 7.97, 16.015], [4.109, 0.454, 16.029], [6.778, 4.221, 16.034], [5.898, 6.722, 16.027], [5.002, 9.247, 16.076], [0.537, 10.522, 16.06], [2.365, 5.433, 16.065], [3.218, 2.958, 16.039], [7.664, 1.7, 16.076], [2.756, 9.882, 17.399], [7.238, 8.609, 17.417], [3.68, 7.35, 17.39], [1.879, 1.058, 17.422], [6.328, 11.136, 17.409], [0.98, 3.575, 17.41], [5.455, 2.322, 17.421], [0.104, 6.091, 17.393], [4.568, 4.833, 17.398], [0.531, 10.508, 18.799], [5.006, 9.252, 18.801], [1.435, 7.982, 18.722], [7.678, 1.693, 18.799], [4.115, 0.433, 18.767], [6.79, 4.207, 18.773], [3.206, 2.946, 18.784], [5.899, 6.729, 18.786], [2.331, 5.467, 18.788], [6.351, 11.14, 20.18], [2.77, 9.88, 20.132], [7.236, 8.622, 20.148], [5.455, 2.317, 20.17], [1.88, 1.056, 20.188], [4.549, 4.84, 20.131], [0.982, 3.566, 20.165], [3.656, 7.363, 20.136], [0.106, 6.103, 20.141]]}}], "notes_on_the_results": {"notes": ["in 2 of its 3 cells the two crystals have mixed, so the interface isn't abrupt: the barrier there is that of the mixed layer found, and not of the contact's own crystal and face, and the interface energy includes the heat of that reaction, as far as this thin cell and short search let it go", "the search could add or remove atoms at the chemical potentials given, as if from a reservoir, and the interface energy includes what that gained; had the two crystals been their only source, with pure elements left over or the alloy's proportions shifted, the same cells would give 0.97 J/m², or less if those elements reacted in turn"]}, "run_times": ["structure search with the learned potential PET-MAD, 8 runs (90 to 193 atoms): 600 to 1,173 s each on 16 vCPUs (AMD EPYC).", "r²SCAN relaxation in our DFT code, 3 runs (94 to 186 atoms): 183 to 586 s each on 16 vCPUs (AMD EPYC, Intel Xeon).", "r²SCAN single point in our DFT code (94 atoms): 444 s on 16 vCPUs (AMD EPYC).", "r²SCAN single point in our DFT code, 2 runs (186 atoms): 165 to 168 s each on 60 vCPUs (Intel Xeon)."]}